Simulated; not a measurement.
{"title": "Selective deposition: binding and first reactions of SiH₃(NiPr₂) [(diisopropylamino)silane] on bare Mo(110)", "notation": "A star marks what is bound to the surface. NiPr₂ is diisopropylamido.", "series": [{"series": "Selective deposition: SiH₃(NiPr₂) [(diisopropylamino)silane] on each surface", "what_changes": "the surface"}, {"series": "Selective deposition: each precursor on bare Mo(110)", "what_changes": "the precursor"}], "method": {"slab": "The slab was cut from the bulk crystal, with 4 atomic layers. The lowest 2 are held at the bulk's places. For this record DFT relaxed all but the 32 held atoms of the slab's 64 (Mo₆₄), in a periodic cell of 10.89 by 10.89 Å at 109° (1.12 nm²) that is 27.5 Å high.", "dft": "Plane-wave PAW DFT, with a cutoff of 510 eV (around which the plane waves fade out), a 3×3 mesh of k-points centred on Γ, Gaussian smearing of 0.2 eV and a dipole correction. Each gas is one molecule in a box, at the same cutoff. Structures were converged on r²SCAN+rVV10's own forces, to 0.03 eV/Å unless a doubt says otherwise, by our optimiser, in which a learned potential only chooses the next point. Each energy is then a single point with a search for lower electronic states, magnetic ones included. The values in optB88-vdW, rev-vdW-DF2 and RPBE are such single points on r²SCAN+rVV10's structures, and not those methods' own minima or saddles. RPBE has no dispersion term, so can put a state that dispersion binds, as it does a large adsorbed molecule, far too high.", "search_for_poses": "Poses of the whole molecule were proposed by the learned potential PET-MAD-S 1.6.0 and another learned potential, from 240 starts and by brief heating. DFT relaxed 7 of the lowest. The bound state is the lowest that stayed whole, of those and of the reactions' own starts, and a lower one may exist.", "search_for_reactions": "The sorts of reaction were chosen by rule, from the molecule's groups and the face's sites. Each was searched with the potential PET-MAD (PET-MAD-S 1.6, learned from r²SCAN without spin), with D3(BJ) added, from many docked starts at a few sites of each kind and from the lowest poses, by climbing from half-made bonds and by driving them. DFT followed the likeliest paths of the likeliest sorts, going by their tops and by how firmly their products are held. A product is its own path's, and a lower one may lie at another site. A saddle has a negative curvature in DFT, and was followed down on both sides. No barrier was searched for between the gas, the bound state and a path's own start. A lower path, or another reaction altogether, may exist.", "warnings": "The optimiser's points go through the program's interface for dynamics, which can warn of a trajectory's energy whenever the search jumps to an unrelated structure. A real change of electronic state at a given structure shows against its single point, and is then listed as a doubt.", "states": "All of these are r²SCAN+rVV10's, unless a key names another method. An atom's number is its place in the cell, and a bonded neighbour is any atom within about 1.3 times the sum of the covalent radii, which at a saddle can be a mere contact. Energies count from the surface before the step, with any arriving gas far away. An imaginary wavenumber is from DFT's curvature along a direction that the optimiser's model gave, so its size is a lower limit. Where a molecule has no bound empty level, its LUMO is a state of its box. A d band's centre is taken from 10 eV below the Fermi level to 5 eV above. The dipole is the whole cell's, and is positive where its positive end is on top. Positions are those of the molecule and the atoms that hold it, with the vacuum along +z."}, "known_errors": ["This method's transition states missed our check against measurements: r²SCAN+rVV10 put 18 of 19, mostly of small molecules on silicon and metals, lower against the gas than experiments do, and was off by 0.38 eV on average (76% of their mean size, or 3.7 decades in a rate at 250 °C), and rev-vdW-DF2 by 0.30 eV (59%). A second check judged r²SCAN+rVV10's mean errors by pass marks that we fixed beforehand. Its measurements are mostly of small molecules, and its desorptions mostly of weakly bound ones, near 200 K. The 55 free-energy barriers to desorption from metals were 22% off, mostly too high, which passes, but is no better than guessing one value for all (rev-vdW-DF2 was 30% off, mostly too low, and misses). Without Au and Ag r²SCAN+rVV10's error is 32%, which would miss. The 31 on bare oxides and graphite were 18% off, which passes (rev-vdW-DF2 was 29% off, and misses). The 20 prefactors of desorption were 1.5 decades off, mostly too high, which only just passes, but is no better than guessing one value for all. The 16 free-energy barriers to a first reaction on metals were 26% off, mostly too low, which misses (rev-vdW-DF2 was 26% off, mostly too low, and misses). The 14 free-energy barriers to a layer's decomposition on metals were 51% off, mostly too high, which misses, and is no better than guessing one value for all (rev-vdW-DF2 was 50% off, and misses). The worst was four times too high, in a perfect layer that left its fragments no free site, and 3 more layers gave no value. The 10 chances that a precursor reacts at a collision were 4.2 decades off, too high in 8, which misses, and is no better than guessing one value for all (rev-vdW-DF2 was 4.0 decades off, too high in 8, and misses). About half of those references are our estimates from the dose that saturates a face, whereas the calculation is for its best site. The 12 chances that H₂ or CH₄ reacts at a collision with a metal were 1.6 decades off, too high in 12, which passes (rev-vdW-DF2 was 1.0 decades off, too high in 10, and passes). The 43 full layers' densities were 27% off, which misses. On metals the outcome was right for 42 of 43 molecules that react on heating, and 18 of 27 that leave whole, which misses. Another 5 of its slowest cases hadn't ended. No rate was checked for a precursor of Mo, Ru or Hf, on a native oxide, or for any precursor on a layer.", "In r²SCAN+rVV10, 39 bound states moved by 0.02 eV on average (1% of the binding), and by 0.2 eV at most. The tops of 34 fastest reactions moved by 0.11 eV (11% of the barrier): four were lower by 0.1 to 0.5 eV, and three were higher, the worst by 0.8 and 1.2 eV. Once a slower reaction's top fell by 0.5 eV, which made it the fastest. Both searches share their potentials and their rules for sites, so they can miss the same path.", "Outside the rates, energies are electronic ones, extrapolated to no smearing, with no zero-point, thermal or entropy terms and no spin–orbit coupling. They hold for this slab and coverage, and the slab's size wasn't varied for this case.", "The face is one ideal slab, without steps, defects or impurities other than any that its description names, and it carries one such molecule in each cell.", "These are calculated steps on ideal slabs, and no forecast of whether or where a film grows, even where the methods agree. A rule that we built on such steps called 22 of 50 published cases of selective deposition rightly (44%), where always saying “no selectivity” gets 25."], "binding": {"value": {"quantity": "adsorption energy, which is negative where it binds. With its sign turned it's the barrier to desorption, if none lies in the way of adsorption", "eV": {"r²SCAN+rVV10": -3.29, "optB88-vdW": -2.79, "rev-vdW-DF2": -2.91, "RPBE": -1.78}, "agreement": "The slab's 3 methods with dispersion agree on the sign, and span 0.50 eV, or 15% of r²SCAN+rVV10's value. RPBE, without dispersion, has the same sign as r²SCAN+rVV10."}, "relaxed_poses_above_the_lowest_in_r²SCAN+rVV10_eV": "0.00 (it reacted), 0.29 (it reacted), 0.42, 0.49, 0.51, 2.79, 2.84. These are the relaxations' own energies, before any search for a lower magnetic state.", "held_by": "3 bonds between its Si and the face's Mo and 3 bonds between its H and the face's Mo", "shortest_distances_Å": {"its Si to the face's Mo": 2.51, "its H to the face's Mo": 1.79}, "its_most_stretched_bond": "Si–H, by 17%", "states": {"the surface alone": {"bonded_neighbours_Å": {"Mo50": "10 Mo at 2.65 to 3.15", "Mo61": "10 Mo at 2.65 to 3.15"}, "bader_charges_e": {"Mo50": -0.07, "Mo61": -0.07}, "work_function_eV": 4.74, "d_band_centres_from_the_fermi_level_eV": {"Mo50": -0.34, "Mo61": -0.34}, "dipole_e_Å": 0.08}, "the free molecule": {"bonded_neighbours_Å": {"Si65": "H67 1.48, H68 1.48, H66 1.49, N72 1.72"}, "bader_charges_e": {"Si65": 2.9}, "homo_lumo_gap_eV": {"r²SCAN+rVV10": 4.97}}, "the bound molecule": {"bonded_neighbours_Å": {"Mo50": "H67 1.81, Si65 2.51, 10 Mo at 2.70 to 3.18", "Mo61": "H68 1.79, Si65 2.53, 10 Mo at 2.70 to 3.18", "Si65": "N72 1.71, H67 1.71, H66 1.73, H68 1.74, Mo50 2.51, Mo61 2.53, Mo49 2.63"}, "bader_charges_e": {"Mo50": 0.15, "Mo61": 0.16, "Si65": 1.82, "sum over the atoms from the gas": -0.64}, "work_function_eV": 4.0, "dipole_e_Å": 0.52}}, "vibrations": {"method": "r²SCAN+rVV10, harmonic, with imaginary wavenumbers written as negative", "moving_atoms": "C6H17NSi", "zero_point_energy_less_the_reactants_eV": -0.07, "wavenumbers_per_cm": [3106, 3103, 3097, 3095, 3094, 3088, 3087, 3076, 3025, 3019, 3015, 3013, 3004, 2990, 1684, 1636, 1521, 1500, 1492, 1491, 1486, 1480, 1477, 1471, 1466, 1421, 1400, 1397, 1388, 1382, 1378, 1340, 1331, 1218, 1188, 1170, 1146, 1138, 1135, 1108, 1020, 1007, 989, 966, 940, 937, 919, 914, 886, 852, 648, 552, 541, 512, 479, 396, 390, 355, 346, 331, 296, 271, 249, 239, 235, 223, 214, 132, 131, 125, 85, 63, 35, 18, -4]}, "positions_Å": "Mo49 3.70 5.08 12.65; Mo50 2.72 7.73 12.63; Mo61 0.88 5.13 12.63; Si65 2.21 6.16 14.52; H66 3.61 5.13 14.47; H67 3.05 7.64 14.40; H68 1.04 4.88 14.40; C69 0.28 5.04 17.50; C70 1.69 4.99 16.92; C71 2.74 4.60 17.96; N72 2.03 6.24 16.21; C73 2.20 7.44 17.05; C74 3.65 7.89 17.15; C75 1.28 8.58 16.62; H76 0.19 5.82 18.26; H77 -0.45 5.25 16.71; H78 0.02 4.09 17.97; H79 1.70 4.19 16.17; H80 2.79 5.33 18.78; H81 3.72 4.53 17.51; H82 2.48 3.64 18.41; H83 1.88 7.14 18.06; H84 4.02 8.27 16.19; H85 4.30 7.06 17.46; H86 3.75 8.70 17.88; H87 0.24 8.25 16.57; H88 1.35 9.41 17.33; H89 1.56 8.96 15.64"}, "reactions": [{"sort": "scission of its Si–H bond", "equation": "SiH₃(NiPr₂) → SiH₂(NiPr₂)* + H*", "reacting_bonds": {"where_the_path's_search_began": "with only the ligand brought to a Mo atom bonded to ten Mo", "bonds_to_break": ["Si65–H66"], "pairs_that_the_search_drew_together": ["H66–Mo49"]}, "outcome": "No barrier was found along this path. DFT followed it downhill to the reacted state. It starts 0.37 eV below the reactants apart, with the gas's nearest atom 3.2 Å from one of the surface's.", "values": [{"quantity": "reaction energy with all the products on the surface, from the reactants apart", "eV": {"r²SCAN+rVV10": -3.75, "optB88-vdW": -3.2, "rev-vdW-DF2": -3.33, "RPBE": -2.11}, "agreement": "The slab's 3 methods with dispersion agree on the sign, and span 0.55 eV, or 15% of r²SCAN+rVV10's value. RPBE, without dispersion, has the same sign as r²SCAN+rVV10."}], "states": [{"state": "the path's start", "is": "no minimum, but the point from which DFT's free relaxation began, as the potential's search placed it", "energy_eV": -0.37, "lengths_Å": {"Si65–H66": 1.51, "H66–Mo49": 3.24}}, {"state": "the path's end", "is": "a minimum", "energy_eV": -3.75, "lengths_Å": {"Si65–H66": 3.27, "H66–Mo49": 2.0}, "bonded_neighbours_Å": {"Mo49": "H66 2.00, Si65 2.54, 10 Mo at 2.67 to 3.21", "Si65": "H67 1.67, H68 1.74, N72 1.71, Mo54 2.49, Mo50 2.53, Mo49 2.54", "H66": "Mo61 1.94, Mo49 2.00, Mo64 2.01"}, "bader_charges_e": {"Mo49": 0.15, "Si65": 1.49, "H66": -0.49, "sum over the atoms from the gas": -0.91}, "work_function_eV": 3.94, "dipole_e_Å": 0.55, "other_bonds_since_the_reactants": "Mo49–Si65, Mo50–Si65, Mo50–H68, Mo54–Si65, Mo54–H67, Mo61–H66 and Mo64–H66 formed"}], "positions_Å": {"the path's end": "Mo49 3.63 5.08 12.61; Mo50 2.65 7.75 12.67; Mo54 5.48 7.70 12.62; Mo61 0.87 5.16 12.60; Mo64 1.84 2.56 12.60; Si65 4.12 6.74 14.46; H66 2.18 4.22 13.68; H67 5.41 7.80 14.46; H68 2.78 7.86 14.49; C69 2.34 6.73 17.85; C70 2.77 5.89 16.66; C71 2.76 4.39 16.97; N72 4.07 6.34 16.12; C73 5.26 6.17 16.99; C74 6.28 5.22 16.38; C75 5.88 7.52 17.35; H76 3.03 6.62 18.69; H77 2.31 7.79 17.58; H78 1.35 6.43 18.19; H79 2.04 6.06 15.86; H80 3.44 4.14 17.79; H81 3.06 3.82 16.09; H82 1.76 4.08 17.26; H83 4.89 5.72 17.91; H84 6.73 5.66 15.48; H85 5.83 4.27 16.10; H86 7.10 5.03 17.08; H87 5.14 8.19 17.77; H88 6.68 7.37 18.08; H89 6.32 7.99 16.47"}}, {"sort": "scission of its Si–NiPr₂ bond", "equation": "SiH₃(NiPr₂) → SiH₃* + NiPr₂*", "reacting_bonds": {"where_the_path's_search_began": "with only the ligand brought to a Mo atom bonded to ten Mo", "bonds_to_break": ["Si65–N72"], "pairs_that_the_search_drew_together": ["N72–Mo49"]}, "outcome": "One saddle was found on the path.", "values": [{"quantity": "barrier, from the bound molecule to the highest saddle", "eV": {"r²SCAN+rVV10": 0.55, "optB88-vdW": 0.56, "rev-vdW-DF2": 0.53, "RPBE": 1.32}, "agreement": "The slab's 3 methods with dispersion span 0.03 eV, or 5% of r²SCAN+rVV10's value."}, {"quantity": "energy of the highest saddle, from the reactants apart", "eV": {"r²SCAN+rVV10": -2.73, "optB88-vdW": -2.22, "rev-vdW-DF2": -2.38, "RPBE": -0.46}, "agreement": "The slab's 3 methods with dispersion agree on the sign, and span 0.51 eV, or 19% of r²SCAN+rVV10's value. RPBE, without dispersion, has the same sign as r²SCAN+rVV10."}, {"quantity": "reaction energy with all the products on the surface, from the reactants apart", "eV": {"r²SCAN+rVV10": -3.34, "optB88-vdW": -2.75, "rev-vdW-DF2": -2.9, "RPBE": -0.89}, "agreement": "The slab's 3 methods with dispersion agree on the sign, and span 0.59 eV, or 18% of r²SCAN+rVV10's value. RPBE, without dispersion, has the same sign as r²SCAN+rVV10."}], "states": [{"state": "the saddle", "is": "a saddle", "energy_eV": -2.73, "lengths_Å": {"Si65–N72": 2.53, "N72–Mo49": 2.13}, "imaginary_wavenumber_per_cm": 146, "bonded_neighbours_Å": {"Mo49": "N72 2.13, 10 Mo at 2.70 to 3.31, Si65 2.82", "Si65": "H66 1.48, H68 1.73, H67 1.73, Mo53 2.45, Mo52 2.46, Mo49 2.82, Mo56 2.92", "N72": "C73 1.49, C70 1.49, Mo49 2.13"}, "bader_charges_e": {"Mo49": 0.44, "Si65": 1.32, "N72": -1.12, "sum over the atoms from the gas": -0.99}, "work_function_eV": 3.61, "dipole_e_Å": 0.75, "other_bonds_since_the_reactants": "Mo50–H89, Mo52–Si65, Mo52–H68, Mo53–Si65, Mo53–H67 and Mo56–Si65 formed"}, {"state": "the path's end", "is": "a minimum", "energy_eV": -3.34, "lengths_Å": {"Si65–N72": 4.13, "N72–Mo49": 2.31}, "bonded_neighbours_Å": {"Mo49": "N72 2.31, 10 Mo at 2.60 to 3.26", "Si65": "H66 1.49, H68 1.71, H67 1.72, Mo53 2.50, Mo56 2.53, Mo52 2.53", "N72": "C73 1.50, C70 1.50, Mo61 2.24, Mo49 2.31"}, "bader_charges_e": {"Mo49": 0.35, "Si65": 1.19, "N72": -1.13, "sum over the atoms from the gas": -1.27}, "work_function_eV": 3.64, "dipole_e_Å": 0.73, "other_bonds_since_the_reactants": "Mo50–H89, Mo52–Si65, Mo52–H68, Mo53–Si65, Mo53–H67, Mo56–Si65, Mo61–N72 and Mo64–H79 formed"}]}, {"sort": "scission of one of its C–H bonds", "equation": "SiH₃(NiPr₂) → C₆H₁₆NSi* + H*, by C–H scission", "reacting_bonds": {"where_the_path's_search_began": "at a C bonded to one C and three H, over one Mo atom", "bonds_to_break": ["C75–H89"], "pairs_that_the_search_drew_together": ["H89–Mo51", "C75–Mo51"]}, "outcome": "One saddle was found on the path.", "values": [{"quantity": "barrier, from the bound molecule to the highest saddle", "eV": {"r²SCAN+rVV10": 0.7, "optB88-vdW": 0.77, "rev-vdW-DF2": 0.69, "RPBE": 1.6}, "agreement": "The slab's 3 methods with dispersion span 0.08 eV, or 11% of r²SCAN+rVV10's value."}, {"quantity": "energy of the highest saddle, from the reactants apart", "eV": {"r²SCAN+rVV10": -2.59, "optB88-vdW": -2.02, "rev-vdW-DF2": -2.22, "RPBE": -0.18}, "agreement": "The slab's 3 methods with dispersion agree on the sign, and span 0.57 eV, or 22% of r²SCAN+rVV10's value. RPBE, without dispersion, has the same sign as r²SCAN+rVV10."}, {"quantity": "reaction energy with all the products on the surface, from the reactants apart", "eV": {"r²SCAN+rVV10": -3.34, "optB88-vdW": -2.73, "rev-vdW-DF2": -2.9, "RPBE": -0.81}, "agreement": "The slab's 3 methods with dispersion agree on the sign, and span 0.61 eV, or 18% of r²SCAN+rVV10's value. RPBE, without dispersion, has the same sign as r²SCAN+rVV10."}], "states": [{"state": "the saddle", "is": "a saddle", "energy_eV": -2.59, "lengths_Å": {"C75–H89": 1.55, "H89–Mo51": 1.83, "C75–Mo51": 2.37}, "imaginary_wavenumber_per_cm": 1115, "bonded_neighbours_Å": {"Mo51": "H89 1.83, C75 2.37, 10 Mo at 2.68 to 3.19", "C75": "H88 1.09, H87 1.09, C73 1.53, Mo51 2.37", "H89": "Mo51 1.83, Mo63 2.12"}, "bader_charges_e": {"Mo51": 0.26, "C75": -0.24, "H89": -0.19, "sum over the atoms from the gas": -1.07}, "work_function_eV": 3.66, "dipole_e_Å": 0.72, "other_bonds_since_the_reactants": "Mo49–Si65, Mo49–H68, Mo52–Si65, Mo52–N72, Mo63–H89, Mo64–Si65 and Mo64–H67 formed"}, {"state": "the path's end", "is": "a minimum", "energy_eV": -3.34, "lengths_Å": {"C75–H89": 2.51, "H89–Mo51": 2.0, "C75–Mo51": 2.24}, "bonded_neighbours_Å": {"Mo51": "H89 2.00, C75 2.24, 10 Mo at 2.64 to 3.21", "C75": "H87 1.09, H88 1.10, C73 1.53, Mo51 2.24", "H89": "Mo63 1.92, Mo62 1.94, Mo51 2.00"}, "bader_charges_e": {"Mo51": 0.4, "C75": -0.31, "H89": -0.47, "sum over the atoms from the gas": -1.51}, "work_function_eV": 3.8, "dipole_e_Å": 0.63, "other_bonds_since_the_reactants": "Mo49–Si65, Mo49–H68, Mo52–Si65, Mo52–N72, Mo62–H89, Mo63–H89, Mo64–Si65 and Mo64–H67 formed"}]}], "rates": {"about": "Rates are by transition-state theory, from each named method's energies on r²SCAN+rVV10's structures, with a value for each temperature. The spread is the range of the methods' logarithms. rev-vdW-DF2 and optB88-vdW are close kin, so their agreement shows little. Gases are ideal, with their translation, rigid rotation, symmetry number and spin. Calculated vibrations are r²SCAN+rVV10's harmonic ones, of the whole molecule and of the surface's light atoms that it engages. A small imaginary one counts as real, and any under 50 cm⁻¹ is raised to that. Estimated vibrations come from a rule of ours, which turns a gas's rigid motions into soft vibrations and is fitted to calculated ones, so their prefactors are only typical ones. On 919 calculated states, most of them outside that fit, it misses the free energy's thermal part by 12% on average (about 13-fold in a rate at 280 °C), and by far more with bulky ligands, so it's shifted to match a like calculated state where there is one. Every site is taken to cover 0.2 nm², to match the calculated one, to ignore its neighbours and to trap each molecule that strikes it while it's empty. Desorption follows from that by detailed balance. “At once” marks a constant over kT/h, about 10¹³ s⁻¹, where this theory fails and no spread is given. A reaction's rate is how fast an unreacted site is converted for good, if that were its only reaction. A product can fall back until its by-product leaves, or until a further step uses it up, which is assumed to take a second. Only the time that a site spends unreacted is counted, so a rate can exceed that step's. A reaction with no barrier, whose product lies below the bound molecule, is taken straight from the gas, with no wait as that molecule, so its rate is an upper limit. An H atom that splits off an arriving molecule on a metal is assumed not to return. The rate includes the wait for a molecule, so it can't exceed the collisions, and methods that all reach that limit may still differ on the barrier. Tunnelling, other conformers and a weakly bound molecule's free gliding are left out, so the spread isn't the whole error. These are single steps on an ideal face, and not rates of growth.", "celsius": [150, 250, 350, 450], "gas_pressure_Pa": 10, "log10_collisions_with_a_site_per_second": [4.3, 4.3, 4.3, 4.2], "the_whole_molecule": {"vibrations": "calculated", "entropy_of_adsorption_J_per_mol_K_at_250_C_and_1_bar": -201, "desorption": {"log10_prefactor_per_second_at_250_C": 18.6, "arrhenius_activation_energy_eV_at_250_C": {"r²SCAN+rVV10": 3.28, "rev-vdW-DF2": 2.9, "optB88-vdW": 2.78}, "log10_rate_constant_per_second": {"r²SCAN+rVV10": [-20.5, -13.0, -8.0, -4.3], "rev-vdW-DF2": [-16.0, -9.4, -4.9, -1.7], "optB88-vdW": [-14.5, -8.2, -3.9, -0.8], "spread": [6.0, 4.8, 4.1, 3.5]}}, "log10_share_of_sites_taken_if_it_did_not_react": {"r²SCAN+rVV10": [0.0, 0.0, 0.0, 0.0], "rev-vdW-DF2": [0.0, 0.0, 0.0, 0.0], "optB88-vdW": [0.0, 0.0, 0.0, 0.0], "spread": [0.0, 0.0, 0.0, 0.0]}}, "reactions": [{"equation": "SiH₃(NiPr₂) → SiH₂(NiPr₂)* + H*", "note": "No barrier was found on the path to its product, so its rate is an upper limit.", "vibrations": "calculated", "log10_chance_that_a_colliding_molecule_reacts_before_it_leaves": {"r²SCAN+rVV10": [0.0, 0.0, 0.0, 0.0], "rev-vdW-DF2": [0.0, 0.0, 0.0, 0.0], "optB88-vdW": [0.0, 0.0, 0.0, 0.0], "spread": [0.0, 0.0, 0.0, 0.0]}, "log10_rate_per_site_per_second_if_it_were_the_only_reaction": {"r²SCAN+rVV10": [4.3, 4.3, 4.3, 4.2], "rev-vdW-DF2": [4.3, 4.3, 4.3, 4.2], "optB88-vdW": [4.3, 4.3, 4.3, 4.2], "spread": [0.0, 0.0, 0.0, 0.0]}}, {"equation": "SiH₃(NiPr₂) → SiH₃* + NiPr₂*", "note": "By r²SCAN+rVV10 at 150 °C its product mostly falls back, so its rate rests on the assumed further step, and would be higher if that is quicker, as when its parts move apart on the metal or one of them desorbs.", "vibrations": "calculated and estimated", "over_its_transition_state_from_the_bound_molecule": {"log10_prefactor_per_second_at_250_C": 12.9, "log10_rate_constant_per_second": {"r²SCAN+rVV10": [5.9, 7.2, 8.1, 8.8], "rev-vdW-DF2": [6.1, 7.4, 8.3, 8.9], "optB88-vdW": [5.7, 7.1, 8.0, 8.7], "spread": [0.4, 0.3, 0.3, 0.2]}}, "log10_rate_per_site_per_second_if_it_were_the_only_reaction": {"r²SCAN+rVV10": [0.3, 0.2, 0.1, 0.1], "rev-vdW-DF2": [-0.4, -0.4, -0.3, -0.3], "optB88-vdW": [-0.8, -0.6, -0.6, -0.5], "spread": [1.1, 0.8, 0.7, 0.6]}}, {"equation": "SiH₃(NiPr₂) → C₆H₁₆NSi* + H*, by C–H scission", "note": "By r²SCAN+rVV10 at 150 °C its H could return within a second, so its rate holds only if that H is carried off.", "vibrations": "calculated and estimated", "over_its_transition_state_from_the_bound_molecule": {"log10_prefactor_per_second_at_250_C": 12.9, "log10_rate_constant_per_second": {"r²SCAN+rVV10": [4.8, 6.3, 7.4, 8.2], "rev-vdW-DF2": [4.9, 6.4, 7.5, 8.2], "optB88-vdW": [4.0, 5.7, 6.8, 7.7], "spread": [0.9, 0.7, 0.7, 0.5]}}, "log10_rate_per_site_per_second_if_it_were_the_only_reaction": {"r²SCAN+rVV10": [4.2, 4.3, 4.3, 4.2], "rev-vdW-DF2": [4.2, 4.3, 4.3, 4.2], "optB88-vdW": [3.8, 4.3, 4.3, 4.2], "spread": [0.4, 0.0, 0.0, 0.0]}}]}, "run_times": ["placing of the adsorbate's starts, by geometry alone: 4 s on 4 vCPUs (AMD EPYC).", "relaxations with a learned potential, and not DFT, 2 runs (89 atoms): 2 to 50 s each on one shared H100.", "anneals by molecular dynamics, and relaxations with a learned potential, and not DFT, 4 runs (89 atoms): 38 to 112 s each on one shared H100.", "search for poses with the learned potential PET-MAD-S 1.6.0 and D3 (89 atoms): 893 s on 16 vCPUs (AMD EPYC).", "r²SCAN+rVV10 relaxation, with the learned potential PET-MAD choosing the steps, 8 runs (64 to 89 atoms): 118 to 1,520 s each on 16 vCPUs (AMD EPYC, Intel Xeon).", "r²SCAN+rVV10 single point, with a search for lower electronic states, 10 runs (64 to 89 atoms): 643 to 2,235 s each on 16 vCPUs (AMD EPYC, Intel Xeon).", "r²SCAN+rVV10 relaxation of a molecule in the DFT code, with the learned potential PET-MAD choosing the steps (25 atoms): 90 s on 8 vCPUs (Intel Xeon).", "r²SCAN+rVV10 single point of a molecule in the DFT code, with a search for lower electronic states (25 atoms): 66 s on 8 vCPUs (Intel Xeon).", "search for the step's paths with the learned potential PET-MAD and D3(BJ), 3 runs (89 atoms): 1,162 to 5,229 s each on 16 vCPUs (AMD EPYC).", "r²SCAN+rVV10 search for saddles and their ends in the DFT code, with the learned potential PET-MAD choosing the steps, 3 runs (89 atoms): 765 to 3,158 s each on 32 vCPUs (AMD EPYC, Intel Xeon).", "rev-vdW-DF2 single point of a molecule in the DFT code, with a search for lower electronic states (25 atoms): 94 s on 8 vCPUs (Intel Xeon).", "optB88-vdW single point of a molecule in the DFT code, with a search for lower electronic states (25 atoms): 88 s on 8 vCPUs (Intel Xeon).", "RPBE single point of a molecule in the DFT code, with a search for lower electronic states (25 atoms): 54 s on 8 vCPUs (Intel Xeon).", "rev-vdW-DF2 single point, with a search for lower electronic states, 3 runs (64 to 89 atoms): 314 to 377 s each on 16 vCPUs (AMD EPYC).", "optB88-vdW single point, with a search for lower electronic states, 3 runs (64 to 89 atoms): 237 to 1,102 s each on 16 vCPUs (AMD EPYC, Intel Xeon).", "RPBE single point, with a search for lower electronic states, 3 runs (64 to 89 atoms): 231 to 529 s each on 16 vCPUs (AMD EPYC, Intel Xeon).", "rev-vdW-DF2 single points on 3 structures in the DFT code, with a search for lower electronic states, 2 runs (89 atoms): 1,309 to 2,258 s each on 16 vCPUs (AMD EPYC, Intel Xeon).", "optB88-vdW single points on 3 structures in the DFT code, with a search for lower electronic states, 2 runs (89 atoms): 2,264 to 3,249 s each on 16 vCPUs (Intel Xeon).", "RPBE single points on 3 structures in the DFT code, with a search for lower electronic states, 2 runs (89 atoms): 856 to 2,897 s each on 16 vCPUs (AMD EPYC, Intel Xeon).", "r²SCAN+rVV10 force constants by finite differences in the DFT code, 4 runs (89 atoms): 3,675 to 10,672 s each on 16 vCPUs (AMD EPYC, Intel Xeon).", "r²SCAN+rVV10 force constants by finite differences in the DFT code (25 atoms): 1,204 s on 8 vCPUs (AMD EPYC)."]}